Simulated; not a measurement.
{"formula": "RbBeSbTe3", "space_group": "P2_1/m", "property": "relaxed structure and formation energy", "method": {"name": "r²SCAN+rVV10", "program": "our DFT code"}, "notes": ["A learned potential took the relaxation's first steps, and DFT finished it. No distortion of lower symmetry was looked for, except any that an order of spins or orbitals brings, so the crystal may be unstable against one.", "The values with spin–orbit coupling rest on a further run, with no atom moved. All the others leave it out. In our tests on six compounds, our DFT code and VASP differed by 0.01 eV per atom on average in the coupling's effect on the formation energy.", "The hull is built from a list of measured and predicted phases of these elements, in the same method. Most of those were relaxed by a learned potential and then loosely by DFT, which in a few left the potential's cell as it was.", "A label such as Te1 counts that element's sites, in the structure's order.", "The formation energy is relative to bcc Rb, hcp Be, rhombohedral Sb and trigonal Te.", "Our list of phases has no other structure of this formula, so none was compared.", "The gap in r²SCAN+rVV10 is typically 20 to 30% too narrow, by our tests.", "With spin–orbit coupling a gap in r²SCAN+rVV10 is usually too narrow, so it needn't be nearer the real one than the gap without."], "values": {"formation_energy_eV_per_atom": -0.523, "energy_above_hull_meV_per_atom": 35, "cohesive_energy_eV_per_atom": 3.03, "band_gap_eV": 1.38, "gap_is_direct": false, "least_direct_gap_eV": 1.54, "density_g_per_cm3": 4.83, "volume_Å3_per_atom": 34.35, "magnetic_order": "none", "formation_energy_with_spin_orbit_eV_per_atom": -0.513, "band_gap_with_spin_orbit_eV": 1.19, "least_direct_gap_with_spin_orbit_eV": 1.3, "dimensions_of_bonding": 3, "is_polar": false, "nearest_neighbours_Å": {"Be–Te": 2.46, "Sb–Te": 2.88, "Rb–Te": 3.67}, "neighbours": {"Rb": "7 Te (3 at 3.67, 2 at 3.68 and 2 at 3.71 Å)", "Be": "4 Te (1 at 2.46, 1 at 2.50 and 2 at 2.56 Å) [BeTe₄ tetrahedron]", "Sb": "6 Te at 2.88 to 3.27 Å [SbTe₆ octahedron, uneven bonds, angles 81 to 97°]", "Te1": "3 Be (1 at 2.50 and 2 at 2.56 Å), 1 Sb at 3.27 Å and 2 Rb at 3.67 Å", "Te2": "3 Sb (1 at 2.88 and 2 at 3.10 Å) and 2 Rb at 3.68 Å", "Te3": "1 Be at 2.46 Å, 2 Sb at 3.03 Å and 3 Rb (1 at 3.67 and 2 at 3.71 Å)"}, "shortest_distances_of_other_pairs_Å": {"Be–Be": 3.03, "Be–Sb": 3.76}, "lowest_mixture_of_other_formulas": [{"formula": "RbSbTe2", "space_group": "R-3m", "share_of_atoms": 0.667, "formation_energy_eV_per_atom": -0.606, "structure_is_by_analogy": true}, {"formula": "BeTe", "space_group": "F-43m", "share_of_atoms": 0.333, "formation_energy_eV_per_atom": -0.461, "structure_is_from": "the Materials Project"}], "energy_above_that_mixture_meV_per_atom": 35}, "structure": {"cell": {"a": 10.047, "b": 4.257, "c": 10.179, "beta": 108.76}, "sites": [["Rb", "2e", 0.2412, 0.25, 0.1967], ["Be", "2e", 0.6035, 0.25, 0.0763], ["Sb", "2e", 0.1292, 0.25, 0.6656], ["Te", "2e", 0.4684, 0.25, 0.8231], ["Te", "2e", 0.8285, 0.25, 0.5383], ["Te", "2e", 0.8585, 0.25, 0.119]], "relaxed_in": "r²SCAN+rVV10", "before_relaxation": {"source": "a calculated one from the Alexandria database", "space_group": "P2_1/m", "cell": {"a": 10.288, "b": 4.293, "c": 10.469, "beta": 109.27}, "sites": [["Rb", "2e", 0.2344, 0.25, 0.1922], ["Be", "2e", 0.5991, 0.25, 0.0767], ["Sb", "2e", 0.1351, 0.25, 0.6628], ["Te", "2e", 0.4726, 0.25, 0.8276], ["Te", "2e", 0.8372, 0.25, 0.5435], ["Te", "2e", 0.8504, 0.25, 0.1255]]}}, "notes_on_the_results": {"notes": ["Through its 4 Te, Be shares edges with 2 Be and 2 Sb, and corners with 2 Be (Be–Te–Be 112°) and 1 Sb. Through its 6 Te, Sb shares edges with 2 Be and 4 Sb, and a corner with 1 Be. That count leaves out Rb.", "No moments survive from a start with parallel spins.", "The band gap is indirect, from a point near k = (0.48, 0.15, 0.02) to a point near k = (0.25, 0, −0.23). The least direct gap lies at the zone-boundary point k = (0, 0, 0.5). Here k is in the reciprocal axes of the conventional cell."], "on_the_method": {"known_error": "On compounds with a large volume per atom in our tests, it missed measured formation enthalpies by 0.06 eV per atom and volumes by 1.7% on average. Its competing phases and elements may have used any of our builds. Put on one zero, their energies agreed within 0.13 meV per atom in nine of ten, but about one magnetic run in fifty ended in another state."}}, "run_times": {"relaxation_and_ground_state": ["The learned potential PET-MAD, first guess at the structure, which DFT may not use (12 atoms): 11 s on 4 vCPUs (AMD EPYC).", "Our DFT code, r²SCAN+rVV10 single point, 2 runs (12 atoms): 14 s (16 k-points) and 23 s (24 k-points, spin-polarised) on 4 vCPUs (Intel Xeon).", "Our DFT code, r²SCAN+rVV10 single point (12 atoms, 100 k-points): 16 s on 16 vCPUs (Intel Xeon).", "Our DFT code, r²SCAN+rVV10 relaxation (12 atoms, 24 k-points, 11 steps): 24 s on 16 vCPUs (Intel Xeon).", "Our DFT code, r²SCAN+rVV10 single point with band energies, 3 runs (12 atoms, 24 k-points): from 7 s (bands at 31 k-points) to 16 s (bands at 65 k-points) on 16 vCPUs (Intel Xeon), summing to 31 s.", "Our DFT code, r²SCAN+rVV10+SOC single point with band energies, 2 runs (12 atoms, 16 k-points): 12 s (with a search for the band edges over many further k-points) and 14 s (bands at 14 k-points) on 16 vCPUs.", "Together these used 29 vCPU-minutes."]}}